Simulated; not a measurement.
{"formula": "LaB2C", "space_group": "R-3m", "property": "orbital make-up of the electronic states", "method": {"name": "r²SCAN, with Löwdin's projections of the states", "program": "our DFT code", "known_error": "In our tests on 61 crystals, our DFT code and VASP agreed within 0.05 eV on a centre and 1 point on a share nine times in ten, but another choice of orbitals often changes a share by 10 to 60% of itself, and typically moves a centre by 0.1 eV, or by 0.3 for an early metal's d and 0.7 for a metal's p."}, "notes": ["Our DFT code projects the states on free atoms' orbitals, made orthogonal by Löwdin's method, and our own script averages over energy, so counts and shares are approximate.", "A shell's centre is the mean energy of the middle 80% of its filled states, over all its element's atoms, and its marks are the means around their 10% and 90% points. Its count includes its share of the bonds, so a formally empty shell has one too.", "Energies are from the Fermi level, and states are counted down to −12 eV, or −17 for La 5d, B 2p and C 2p. A shell may have gaps between its marks, so its centre is a mean and needn't be a level. Weight in a distant band can pull a mark far out, and the centre too.", "Densities of states are of both spins, and are converged to about 5%, except beside narrow peaks and in dips. Those at the Fermi level are averaged over about 0.1 eV, so beside a steep edge they take in its tail.", "The rest of the states lies in shells that aren't named, such as most elements' outer s, or in no orbital, as between the atoms. Most metals' empty p shells aren't projected on, so their neighbours' counts and shares take in part of that weight.", "The d shell of La is wide enough to take in part of the neighbours' states, so its weight in the filled states and at the Fermi level can be too high.", "The f shell of La is empty in the free atom, so its count is mixed in from other states, and its weight in the filled states and at the Fermi level depends much on the projection."], "caution": "The crystal's structure or ground state is in some doubt; see the notes after the results.", "values": {"filled_shells": {"La 5d": {"electrons_per_atom": 1.8, "centre_eV": -3.45, "lower_mark_eV": null, "upper_mark_eV": -0.6}, "La 4f": {"electrons_per_atom": 0.2, "centre_eV": -1.83, "lower_mark_eV": -5.8, "upper_mark_eV": -0.2}, "B 2p": {"electrons_per_atom": 2.3, "centre_eV": -4.26, "lower_mark_eV": -10.2, "upper_mark_eV": -1.1}, "C 2p": {"electrons_per_atom": 3.2, "centre_eV": -4.5, "lower_mark_eV": -9.4, "upper_mark_eV": -1.0}}, "states_at_the_fermi_level_per_eV_per_atom": 0.3, "mean_states_per_eV_per_atom_in_ranges_from_the_fermi_level": {"−1.5 to 0 eV": 0.32, "−0.3 to 0 eV": 0.31, "0 to 0.3 eV": 0.25, "0 to 1.5 eV": 0.23}, "shares_at_the_fermi_level_percent": {"B 2p": 32, "La 5d": 29, "C 2p": 22, "La 4f": 10, "the rest": 7}, "states_at_the_fermi_level_per_eV_per_atom_of_its_element": {"La 5d": 0.34, "La 4f": 0.12, "B 2p": 0.19, "C 2p": 0.27}}, "structure": {"cell": {"a": 6.715, "c": 11.953}, "sites": [["La", "3a", 0, 0, 0], ["La", "6c", 0, 0, 0.3099], ["B", "18g", 0.2778, 0, 0.5], ["C", "9d", 0.5, 0, 0.5]], "relaxed_in": "r²SCAN", "starting_structure": "a calculated one, made by putting other elements into a structure from the Materials Project or the Crystallography Open Database and relaxing it with the learned potential PET-OMat"}, "ground_state": {"method": "r²SCAN", "program": "our DFT code", "energy_above_hull_meV_per_atom": 22, "magnetic_order": "none"}, "notes_on_the_results": {"notes": ["Part of La 5d lies far down, among the s bands, which pull its lower mark down to −10.9 eV, so that isn't given as a value.", "Within 1.5 eV of the Fermi level the density of states, per eV and atom and averaged over about 0.1 eV, is highest (0.40) at the upper end of that range. Within 1.5 eV of the Fermi level it is lowest (0.14) at +1.05 eV.", "The remaining notes are on the crystal's structure and ground state.", "Learned potentials relaxed some other structures of this formula and put them higher, and DFT didn't calculate them, so one may still be lower."]}, "run_times": {"this_property": ["Our DFT code, r²SCAN single point with density of states (12 atoms, 7×7×7 k-mesh, 13×13×13 k-mesh for the density of states): 8 s on 16 vCPUs (AMD EPYC)."]}}